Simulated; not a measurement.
{"formula": "Zr2Co12As7", "space_group": "P-6", "property": "relaxed structure and formation energy", "method": {"name": "r²SCAN", "program": "dft", "known_error": "On magnetic metals in our tests, it missed measured formation enthalpies by 0.08 eV per atom and volumes by 2% on average. Its competing phases and elements may have used any of our builds. Put on one zero, their energies agreed within 0.13 meV per atom in nine of ten, but about one magnetic run in fifty ended in another state."}, "notes": ["A learned potential took the relaxation's first steps, and DFT finished it. No distortion of lower symmetry was looked for, except any that an order of spins or orbitals brings, so the crystal may be unstable against one.", "The hull is built from a list of measured and predicted phases of these elements, in the same method. Most of those were relaxed by a learned potential and then loosely by DFT, which in a few left the potential's cell as it was.", "In our tests the cohesive energies of 22 transition metals missed by 0.4 eV per atom on average, and a compound carries its elements' errors in proportion.", "The states at the Fermi level are averaged over about 0.1 eV.", "A label such as Zr1 counts that element's sites, in the structure's order.", "The formation energy is relative to ω-Zr (lower in r²SCAN than its usual form), ferromagnetic fcc Co (lower in r²SCAN than its usual form) and black As (not its usual form).", "Our list of phases has no other structure of this formula, so none was compared.", "r²SCAN puts the magnetic metals Cr, Fe and Co too low in energy beside many of their compounds, so one that has been made can seem unstable, most of all where that element is among its competing phases. In our tests, the formation energies of CoSb, Co₂P, Zr₂Co, HfCo₂, FeGe, FeSi and Cr₃Si lay about 0.1 to 0.2 eV per atom above measured ones, but those of Pt's alloys with Cr or Fe (CrPt₃, FePt, FePt₃ and Fe₃Pt) lay about as far below.", "r²SCAN can give a metal moments that are too large, or that the real one lacks, and can choose the wrong order."], "structure": {"cell": {"a": 9.169, "c": 3.722}, "sites": [["Zr", "1a", 0, 0, 0], ["Zr", "1d", "1/3", "2/3", 0.5], ["Co", "3j", 0.0964, 0.393, 0], ["Co", "3j", 0.3864, 0.2076, 0], ["Co", "3k", 0.0517, 0.7659, 0.5], ["Co", "3k", 0.5494, 0.118, 0.5], ["As", "1e", "2/3", "1/3", 0], ["As", "3j", 0.0797, 0.6302, 0], ["As", "3k", 0.2556, 0.0417, 0.5]], "relaxed_in": "r²SCAN", "before_relaxation": {"source": "a guess, made by putting other elements into another crystal's structure, and relaxing or resizing it with learned potentials", "space_group": "P-6", "cell": {"a": 9.202, "c": 3.68}, "sites": [["Zr", "1a", 0, 0, 0], ["Zr", "1d", "1/3", "2/3", 0.5], ["Co", "3j", 0.0999, 0.3937, 0], ["Co", "3j", 0.3872, 0.2086, 0], ["Co", "3k", 0.0489, 0.7665, 0.5], ["Co", "3k", 0.5449, 0.1109, 0.5], ["As", "1e", "2/3", "1/3", 0], ["As", "3j", 0.0782, 0.6284, 0], ["As", "3k", 0.2558, 0.0404, 0.5]]}}, "values": {"formation_energy_eV_per_atom": -0.337, "energy_above_hull_meV_per_atom": 16, "cohesive_energy_eV_per_atom": 4.54, "band_gap_eV": 0.0, "states_at_fermi_level_per_eV_per_atom": 0.23, "unenhanced_sommerfeld_coefficient_mJ_per_K2_per_mol_of_atoms": 0.54, "density_g_per_cm3": 8.66, "volume_Å3_per_atom": 12.9, "magnetic_order": "ferromagnetic", "kind_of_order_is_decided_in_this_method": true, "net_moment_μB_per_formula_unit": 11.13, "dimensions_of_bonding": 3, "is_polar": false, "nearest_neighbours_Å": {"Co–As": 2.23, "Zr–As": 2.86}, "neighbours": {"Zr1": "6 As at 2.86 Å, 12 Co (6 at 3.05, 3 at 3.07 and 3 at 3.25 Å) and 2 Zr at 3.72 Å [ZrAs₆ trigonal prism; 3 more As at 3.81 Å]", "Zr2": "6 As at 2.86 Å, 9 Co (6 at 3.00 and 3 at 3.14 Å) and 2 Zr at 3.72 Å [ZrAs₆ trigonal prism; 3 more Co at 3.58 Å]", "Co1 and Co3": "4 As at 2.26 to 2.38 Å, 5 Co at 2.48 to 2.85 Å and 3 Zr at 3.00 to 3.25 Å [CoAs₄ tetrahedron, angles 103 to 113°]", "Co2": "4 As (1 at 2.23, 1 at 2.30 and 2 at 2.32 Å), 7 Co at 2.48 to 2.76 Å and 1 Zr at 3.07 Å [CoAs₄ tetrahedron, angles 97 to 115°]", "Co4": "5 As (1 at 2.42, 2 at 2.53 and 2 at 2.60 Å) and 9 Co at 2.66 to 2.97 Å", "As1": "9 Co (3 at 2.23 and 6 at 2.53 Å)", "As2": "7 Co at 2.26 to 2.60 Å and 2 Zr at 2.86 Å", "As3": "7 Co at 2.27 to 2.42 Å and 2 Zr at 2.86 Å"}, "lowest_mixture_of_other_formulas": [{"formula": "CoAs2", "space_group": "P2_1/c", "share_of_atoms": 0.357, "formation_energy_eV_per_atom": -0.277, "structure_is_from": "the Materials Project"}, {"formula": "Co", "share_of_atoms": 0.357}, {"formula": "ZrCoAs", "space_group": "F-43m", "share_of_atoms": 0.286, "formation_energy_eV_per_atom": -0.89, "structure_is_by_analogy": true}], "energy_above_that_mixture_meV_per_atom": 16}, "notes_on_the_results": {"notes": ["Through its 6 As, each Zr shares faces with 2 Zr, edges with 12 Co, and corners with 18 Co. Through their 4 As, Co1 and Co3 each share edges with 3 Zr and 5 Co, and corners with 2 Zr and 14 Co (Co–As–Co 103 to 144°). Through its 4 As, Co2 shares edges with 1 Zr and 7 Co, and corners with 4 Zr and 12 Co (Co–As–Co 107 to 144°). Through its 5 As, Co4 shares edges with 1 Zr and 11 Co, and corners with 4 Zr and 12 Co (Co–As–Co 110 to 140°).", "The relaxed crystal is itself among the listed phases, one built by analogy with a form of Zr₂Co₁₂P₇."]}, "run_times": {"relaxation_and_ground_state": ["The learned potential PET-OMat, first guess at the structure, which DFT may not use (21 atoms): 12 s on 4 vCPUs (AMD EPYC).", "r²SCAN single point, 2 runs (21 atoms, spin-polarised): 1.8 min (63 k-points) and 2.4 min (40 k-points) on 4 vCPUs (Intel Xeon).", "r²SCAN single point, 19 runs: from 8 s (21 atoms, 275 k-points, light settings) to 15 min (42 atoms, 234 k-points, spin-polarised) on 16 vCPUs, summing to 55 min.", "r²SCAN relaxation, 6 runs (spin-polarised): from 50 s (42 atoms, 80 k-points, 2 steps) to 13 min (42 atoms, 80 k-points, 12 steps) on 16 vCPUs, summing to 25 min.", "r²SCAN single point, 2 runs (21 atoms, 275 k-points, spin-polarised, light settings): 6.8 to 11 min each on 16 vCPUs (Intel Xeon).", "r²SCAN single point with band energies, 3 runs (21 atoms, 468 k-points, spin-polarised): from 71 s (bands at 118 k-points) to 2.5 min (bands at 28 k-points) on 16 vCPUs, summing to 5.3 min.", "Together these used 28 vCPU-hours."]}}